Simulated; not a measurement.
{"formula": "BaPd2Ga2Al", "space_group": "Cmcm", "property": "optical response and colour of a metal", "method": {"name": "r²SCAN", "program": "dft", "known_error": "In our tests on 21 metals, its reflectance near 633 nm missed the measured one by 4 percentage points in the median, but by 19 to 28 in copper, TiN and AuAl₂, and in an earlier test by 38 in VN."}, "notes": ["The spectrum is that of independent particles, without local fields or spin–orbit coupling. The free electrons' damping isn't calculated, but taken as 0.1 eV. The transitions between bands are smeared by 0.1 eV, and their lifetimes, which would smooth peaks and dips, are left out.", "A reflectance is a flat surface's at normal incidence, and the colour is that of its mirror reflection in daylight. They and ε are means over polarisations. The film is free-standing and has that mean ε, and the sunlight is AM1.5G. The sphere is far smaller than the wavelength, and a value for a range is a mean over photon energy.", "The lowest plasmon is taken as the first energy at which ε₁ rises through zero with an ε₂ under 2, or under 5 if that zero is sharp. The strongest peak of energy loss can lie far higher. Over 8 eV ε₁ often grazes zero, so the plasmon can be many eV wide, and another zero could have counted. Its energy hasn't been tested against measurement."], "structure": {"cell": {"a": 10.659, "b": 8.14, "c": 5.536}, "sites": [["Ba", "4c", 0, 0.1499, 0.25], ["Pd", "8e", 0.3027, 0, 0], ["Ga", "8g", 0.1917, 0.7786, 0.25], ["Al", "4c", 0, 0.5695, 0.25]], "relaxed_in": "r²SCAN", "starting_structure": "a calculated one from the Open Quantum Materials Database"}, "values": {"unscreened_plasma_energy_of_free_electrons_eV": 3.57, "least_unscreened_plasma_energy_over_polarisations_eV": 3.4, "polarisation_of_plasmon_and_onset": "none, as they are those of the mean ε", "lowest_plasmon_eV": 11.92, "interband_onset_eV": null, "reflectance_percent": {"450 nm": 52, "550 nm": 52, "633 nm": 56, "650 nm": 56}, "permittivity_at_633_nm": {"ε1": -4.3, "ε2": 15}, "interband_ε2": {"0.5 eV": 63, "0.75 eV": 49, "1 eV": 31, "1.25 eV": 23, "1.5 eV": 21, "2 eV": 15, "3 eV": 11, "5 eV": 6.0}, "plasmonic_quality_−ε1/ε2_at_633_nm": 0.28, "colour_CIELAB": {"L*": 78, "a*": 2, "b*": 1, "C*": 3}, "sunlight_absorbed_by_an_opaque_piece_percent": 41, "daylight_through_a_10_nm_film_percent": 32, "width_of_hyperbolic_range_eV": 0.0, "absorption_of_a_small_sphere_in_water_um2_per_um3": {"400 to 700 nm": 20, "700 to 1350 nm": 6.2}, "mean_interband_ε2_from_800_to_2500_nm": 35}, "ground_state": {"method": "r²SCAN", "program": "dft", "energy_above_hull_meV_per_atom": 39, "magnetic_order": "none"}, "notes_on_the_results": {"notes": ["The free electrons' plasma energy is 3.57 eV (3.7 along a, 3.4 along b and 3.6 along c). With the transitions between bands, the lowest plasmon lies at 11.92 eV, where the mean ε₁ rises through zero and ε₂, with the free electrons' part, is 1.1.", "The mean ε₂ of the transitions between bands is already over 1 at 0.3 eV, the lowest energy that is looked at, so no onset is given. A clear window, in which it stays under 1 just above the plasmon, is looked for only where the plasmon lies under 5 eV.", "At 633 nm, by axis, ε is −9.8 + 15i along a, −7.0 + 18i along b and 4.0 + 13i along c. Depending on the polarisation, it reflects 65% along a, 61% along b and 42% along c, a contrast of 23 points.", "The absorption of a small sphere of it in water has no strong, clear peak between 0.5 and 5 eV, but rises to 80 μm² per μm³ by 5 eV. The sphere's plasmon needs ε₁ near −3.5 and a small ε₂.", "From 1.23 eV to 2.95 eV, ε₁ is negative for one polarisation and positive for another, and that is the widest of several such stretches. But to count as hyperbolic it has to be larger in size than ε₂ in both, and no such range is 0.05 eV wide. Within that stretch it comes nearest at 2.23 eV, where ε is −5.9 + 11i along a, −5.8 + 14i along b and 6.6 + 12i along c."]}, "run_times": {"this_property": ["r²SCAN single point with independent-particle optics (12 atoms, 240 k-points, 120-point k-mesh for the optics, 177 bands, k·p interpolation between the k-points): 2.5 min on 4 vCPUs (AMD EPYC)."]}}